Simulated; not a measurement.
{"formula": "Ba4AlSb4", "space_group": "P4_2/nmc", "property": "electric field gradients and quadrupole couplings", "method": {"name": "r²SCAN+rVV10", "program": "dft", "known_error": "In our tests on 74 crystals, 83 quadrupole couplings of various elements lay typically 10% from the measured ones, and within 25% four times in five, though small ones can be far off."}, "notes": ["The gradients are for atoms at rest. Vzz is the tensor's principal value of largest size. A coupling is the size of eQVzz/h, for the isotope's tabulated quadrupole moment Q (Stone, IAEA, INDC(NDS)-0833, 2021).", "Spin–orbit coupling is left out, which can move the gradients at and beside Sb. In our tests it moved some heavy elements' by next to nothing, and Bi's in Bi₂Se₃ by over half."], "caution": "Some of these results are doubtful; see the notes after them.", "structure": {"origin_choice": 2, "cell": {"a": 9.954, "c": 7.19}, "sites": [["Ba", "8g", 0.25, 0.0158, 0.5552], ["Al", "2a", 0.75, 0.25, 0.75], ["Sb", "8g", 0.25, 0.52, 0.0474]], "relaxed_in": "r²SCAN+rVV10", "starting_structure": "a calculated one from the Alexandria database"}, "values": {"sites": {"Ba": {"Vzz_1e21_V_per_m2": -3.59, "asymmetry": 0.75, "isotope": "137Ba", "quadrupole_coupling_size_MHz": 20.5, "highest_NQR_line_MHz": 11.2}, "Al": {"Vzz_1e21_V_per_m2": 0.29, "asymmetry": 0.0, "isotope": "27Al", "quadrupole_coupling_size_MHz": 1.03, "highest_NQR_line_MHz": 0.308}, "Sb": {"Vzz_1e21_V_per_m2": 14.7, "asymmetry": 0.41, "Vzz_axis": "towards a neighbouring Al", "isotope": "121Sb", "quadrupole_coupling_size_MHz": 193, "highest_NQR_line_MHz": 56.2}}}, "ground_state": {"method": "r²SCAN+rVV10", "program": "dft", "energy_above_hull_meV_per_atom": 53, "magnetic_order": "none"}, "notes_on_the_results": {"notes": ["By Löwdin's projections, Sb's p orbital along the axis of Vzz holds 1.14 electrons, and the two across it 1.35 each on average. These counts move charge from anions to cations, so they compare only between sites with like neighbours, and to about 0.03 electron. In our tests such counts followed large changes of a gradient, but not always those of about 10%.", "At Ba and Al, a coarser mesh of k-points may change the gradient by up to a quarter, or by 0.04 × 10²¹ V/m² where it is small."]}, "run_times": {"this_property": ["r²SCAN+rVV10 single point with electric field gradients, 2 runs (18 atoms): 33 s (300 k-points) and 38 s (175 k-points) on 16 vCPUs (Intel Xeon).", "r²SCAN+rVV10 single point (18 atoms, 175 k-points): 30 s on 16 vCPUs (Intel Xeon).", "Together these used 27 vCPU-minutes."]}}